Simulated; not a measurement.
{"material": "amorphous SiO₂/largely crystalline HfO₂ with an oxide layer of 50% Ga and 50% Nb", "family": "dipole layers between amorphous silica and largely crystalline hafnia", "design": {"dopant": "Ga", "codopant": "Nb", "share": 50}, "added_cations_1e14_per_cm2": {"Ga": 3.63, "Nb": 3.63}, "method": "Learned potentials made this structure. NEP89 quenched the two films, and PET-MAD relaxed them, and then, with every mass set to 25 u, melted the middle of the stack at 5000 K, held it at 3200 K for 4.5 ps, cooled it to 1400 K in 9 ps and then to 100 K, and relaxed it. r²SCAN at 500 eV (PAW, Γ point, dipole correction) then relaxed it for up to 12 steps, towards 0.12 eV/Å. Atoms tagged 0 stayed where the potentials put them, and those tagged 2 moved as one body. The undoped stacks' and crystalline oxides' values were calculated beforehand in the DFT code, with the same PAW files. A threshold shift is the vacuum step of a blank, which is the same stack with a layer of HfO₂, less this stack's.", "check_against_measurements": "This method missed its check: for six elements, differences between mean shifts were 0.32 V off, where 0.25 was allowed and predicting no change gives 0.44. That supports a large change's direction, and not its size. The other quantities are unchecked. No measured shift was compared for Ga. No measured shift was compared for Nb.", "limits": "There is no silicon channel, gate metal or fixed charge, and the layer was put at the interface by hand. The potentials have no explicit long-range electrostatics. PET-MAD's energies favour large dipoles more than r²SCAN's do, so it probably exaggerates differences between layers. The slab's free faces can set its gap. The melt's height is fixed by an assumed volume for each oxide, which the added thickness mostly repeats.", "note": "This is one small glass. Its step scatters from glass to glass by 0.6 to 1.2 V, depending on the layer, so only the mean of many is a prediction. A state's shares are as the DFT code divides it among the atoms, and another division would give other shares.", "zero_of_the_shifts": "The blank only adds HfO₂ to HfO₂, which should shift nothing, yet its vacuum step lies 0.26 ± 0.05 V from that of the stack with no layer, for an unknown cause. So the zero of these shifts is unsure by about that much, and those from the blank were mostly more negative than the measured ones. This layer's mean shift is negative from the blank and positive from the stack with no layer, so the calculation doesn't show which way it moves a threshold.", "threshold_shift_of_all_cells_V": {"mean": -0.053, "standard_error": 0.07, "cells": 127, "mean_from_the_stack_with_no_layer": 0.209}, "r2SCAN": {"vacuum_step_hafnia_less_silica_eV": -0.597, "slab_gap_eV": 2.969, "highest_filled_state_shares": {"O": 0.96, "Si": 0.0, "Hf": 0.04, "Nb": 0.0, "Ga": 0.0}, "lowest_empty_state_shares": {"O": 0.32, "Si": 0.01, "Hf": 0.04, "Nb": 0.63, "Ga": 0.0}, "threshold_shift_V": -0.41, "largest_force_left_eV_per_angstrom": 0.108, "dopants": {"Ga": {"effective_coordination_number": 4.36, "oxygen_bond_angstrom": 1.875, "share_of_its_oxygens_on_Si": 0.24, "share_of_its_oxygens_on_Hf": 0.76}, "Nb": {"effective_coordination_number": 4.27, "oxygen_bond_angstrom": 1.891, "share_of_its_oxygens_on_Si": 0.17, "share_of_its_oxygens_on_Hf": 0.78}}, "Si_O_Si_bridges": 43, "oxygens_on_one_Si": 10, "O_O_bonds": 0}, "structure_from_the_learned_potentials": {"cell_angstrom": [10.5, 10.5, 29.0], "elements": "O Si O Si O O O O O O Si O Si O O O O Si O Si O O O Si O O Si O O O O Si Si Si O O Si O Si O O O O O O O Si Si Si O Si O Si Si O Si O O O O Si O Si Si O O O O O O Si O O Hf O O Hf Hf Hf Hf O Hf O O Hf O Hf Hf Hf Hf O Hf O O O Hf O O Hf Hf O O O O O O O O O O O Hf Hf O O O O O Hf O Hf Hf O Hf Hf O O O Hf O O O O O O O Hf O O O O O O O O O O O Nb O Ga Nb O O O O O O Nb Ga Ga O Nb O Ga O O O", "tags": "011100111010010010100100011001100000111000110001110100000111101111111011211212222112122221111221122112222122121211212221211211122221121111121211111111111111111111111111", "positions_angstrom": [[3.092, 1.121, 7.508], [0.107, 7.933, 11.275], [5.419, 6.038, 9.49], [6.287, 9.119, 10.711], [2.183, 6.984, 5.717], [3.866, 6.94, 7.757], [1.45, 2.19, 9.559], [9.88, 8.35, 9.828], [3.481, 1.625, 11.074], [9.058, 6.115, 8.426], [3.691, 0.069, 10.614], [5.565, 9.463, 7.35], [1.804, 0.98, 8.473], [0.416, 6.422, 10.606], [3.583, 2.873, 5.694], [0.832, 9.074, 6.355], [7.595, 1.471, 10.108], [8.568, 6.41, 6.916], [2.468, 10.334, 9.533], [7.041, 9.083, 7.911], [3.903, 4.361, 7.991], [9.7, 5.06, 12.671], [1.005, 6.893, 8.028], [4.42, 4.039, 6.477], [9.868, 6.897, 6.026], [5.636, 8.029, 11.685], [7.594, 0.97, 11.649], [9.535, 0.22, 5.347], [8.294, 2.97, 7.976], [1.139, 1.635, 12.262], [5.163, 10.177, 10.119], [8.001, 0.454, 5.88], [0.483, 0.132, 6.082], [3.167, 1.306, 5.903], [6.786, 10.088, 5.142], [8.024, 4.979, 6.293], [3.132, 5.213, 11.559], [7.321, 5.652, 11.36], [8.379, 4.547, 11.929], [7.524, 7.674, 7.158], [7.779, 2.079, 5.701], [0.487, 0.898, 7.529], [7.071, 8.619, 9.426], [9.011, 1.387, 12.278], [7.997, 10.326, 7.409], [5.934, 3.531, 6.683], [3.774, 6.914, 6.113], [7.827, 2.979, 9.557], [2.049, 2.394, 11.064], [3.678, 9.847, 12.131], [7.532, 3.424, 6.625], [4.73, 4.8, 11.674], [3.947, 5.738, 8.864], [5.308, 9.598, 5.753], [4.627, 8.132, 5.401], [0.841, 7.464, 6.504], [4.285, 0.281, 5.335], [6.411, 3.724, 9.84], [7.389, 9.889, 11.621], [1.181, 9.044, 11.686], [10.256, 1.606, 13.247], [4.343, 5.45, 5.649], [10.313, 6.88, 9.152], [5.975, 5.078, 10.646], [8.862, 3.671, 10.634], [2.667, 6.271, 12.636], [2.217, 3.87, 11.622], [2.895, 5.768, 10.048], [7.598, 1.284, 15.364], [1.712, 0.873, 5.27], [9.804, 6.335, 13.659], [6.427, 1.546, 12.65], [3.589, 3.035, 21.851], [4.624, 7.574, 16.321], [4.034, 4.774, 18.331], [8.79, 8.281, 23.806], [4.12, 4.195, 16.382], [10.087, 3.03, 23.434], [2.175, 8.282, 22.333], [4.839, 3.03, 23.436], [6.31, 10.03, 22.044], [0.22, 9.618, 15.801], [4.907, 9.857, 16.581], [8.839, 6.53, 21.848], [8.347, 10.162, 19.61], [8.79, 1.283, 23.806], [10.086, 6.53, 23.434], [10.088, 10.029, 23.435], [7.424, 1.28, 22.33], [0.75, 1.449, 18.47], [4.151, 2.348, 17.495], [9.125, 2.546, 16.25], [6.66, 7.841, 16.312], [8.839, 10.029, 21.848], [3.541, 8.283, 23.809], [7.526, 5.776, 16.113], [7.704, 1.429, 20.2], [3.54, 4.787, 23.81], [2.174, 4.784, 22.334], [7.71, 6.529, 19.646], [7.453, 3.74, 15.801], [0.731, 4.781, 23.856], [3.54, 1.284, 23.808], [8.79, 4.782, 23.807], [1.062, 6.532, 22.045], [0.634, 6.162, 14.658], [8.84, 3.031, 21.848], [5.983, 8.28, 23.854], [10.358, 10.296, 19.342], [6.312, 3.03, 22.045], [1.276, 5.938, 17.97], [4.838, 10.03, 23.435], [3.839, 6.539, 19.504], [7.466, 8.49, 20.221], [5.982, 1.28, 23.857], [9.998, 4.485, 19.927], [1.061, 3.031, 22.047], [1.061, 10.032, 22.046], [7.425, 4.78, 22.33], [9.969, 2.679, 14.375], [2.174, 1.282, 22.334], [1.938, 10.105, 13.182], [2.05, 7.858, 20.093], [7.424, 8.281, 22.331], [3.106, 3.185, 19.431], [2.403, 4.938, 20.249], [5.495, 5.655, 16.051], [3.589, 10.032, 21.85], [4.838, 6.53, 23.434], [6.31, 6.53, 22.043], [3.59, 6.533, 21.85], [7.42, 4.606, 20.222], [6.232, 9.738, 14.276], [0.732, 8.281, 23.858], [8.862, 9.133, 15.418], [9.837, 7.53, 19.524], [0.549, 6.009, 19.858], [2.138, 1.515, 20.037], [9.349, 2.375, 18.338], [0.732, 1.28, 23.858], [2.248, 3.725, 15.776], [5.982, 4.779, 23.856], [8.236, 6.087, 17.843], [2.984, 0.636, 14.74], [10.438, 0.966, 16.569], [9.868, 7.635, 12.699], [2.252, 0.307, 17.48], [4.076, 8.0, 14.4], [1.112, 5.083, 16.358], [1.591, 3.248, 18.208], [8.638, 3.192, 19.927], [3.681, 0.744, 16.456], [7.472, 3.835, 13.097], [3.666, 7.725, 17.969], [7.627, 10.182, 17.724], [0.14, 0.2, 13.943], [1.57, 8.675, 14.51], [9.896, 4.428, 16.416], [6.656, 2.57, 14.251], [5.081, 8.885, 13.17], [2.424, 6.991, 14.252], [4.982, 2.909, 14.938], [7.182, 9.658, 15.926], [8.51, 6.436, 14.579], [0.765, 8.682, 19.035], [0.751, 8.537, 17.257], [3.014, 6.108, 15.823], [5.744, 6.667, 19.385]]}, "structure_after_r2SCAN": {"cell_angstrom": [10.5, 10.5, 29.0], "elements": "O Si O Si O O O O O O Si O Si O O O O Si O Si O O O Si O O Si O O O O Si Si Si O O Si O Si O O O O O O O Si Si Si O Si O Si Si O Si O O O O Si O Si Si O O O O O O Si O O Hf O O Hf Hf Hf Hf O Hf O O Hf O Hf Hf Hf Hf O Hf O O O Hf O O Hf Hf O O O O O O O O O O O Hf Hf O O O O O Hf O Hf Hf O Hf Hf O O O Hf O O O O O O O Hf O O O O O O O O O O O Nb O Ga Nb O O O O O O Nb Ga Ga O Nb O Ga O O O", "tags": "011100111010010010100100011001100000111000110001110100000111101111111011211212222112122221111221122112222122121211212221211211122221121111121211111111111111111111111111", "positions_angstrom": [[3.092, 1.121, 7.508], [0.069, 7.771, 11.294], [5.411, 5.995, 9.507], [6.244, 9.035, 10.728], [2.183, 6.984, 5.717], [3.866, 6.94, 7.757], [1.435, 2.168, 9.56], [9.884, 8.278, 9.862], [3.468, 1.594, 11.07], [9.058, 6.115, 8.426], [3.653, 0.033, 10.632], [5.565, 9.463, 7.35], [1.804, 0.98, 8.473], [0.365, 6.283, 10.587], [3.583, 2.873, 5.694], [0.832, 9.074, 6.355], [7.547, 1.364, 10.011], [8.568, 6.41, 6.916], [2.443, 10.315, 9.529], [7.041, 9.083, 7.911], [3.903, 4.361, 7.991], [9.614, 4.893, 12.657], [1.005, 6.893, 8.028], [4.42, 4.039, 6.477], [9.868, 6.897, 6.026], [5.565, 7.951, 11.693], [7.566, 0.856, 11.553], [9.535, 0.22, 5.347], [8.294, 2.97, 7.976], [1.11, 1.52, 12.249], [5.128, 10.119, 10.164], [8.001, 0.454, 5.88], [0.483, 0.132, 6.082], [3.167, 1.306, 5.903], [6.786, 10.088, 5.142], [8.024, 4.979, 6.293], [3.053, 5.148, 11.527], [7.251, 5.534, 11.39], [8.277, 4.388, 11.94], [7.524, 7.674, 7.158], [7.779, 2.079, 5.701], [0.487, 0.898, 7.529], [7.012, 8.577, 9.412], [8.984, 1.295, 12.163], [7.997, 10.326, 7.409], [5.934, 3.531, 6.683], [3.774, 6.914, 6.113], [7.765, 2.899, 9.533], [2.016, 2.323, 11.078], [3.58, 9.802, 12.133], [7.532, 3.424, 6.625], [4.648, 4.727, 11.653], [3.947, 5.738, 8.864], [5.308, 9.598, 5.753], [4.627, 8.132, 5.401], [0.841, 7.464, 6.504], [4.285, 0.281, 5.335], [6.343, 3.637, 9.825], [7.405, 9.769, 11.591], [1.21, 8.8, 11.713], [10.193, 1.466, 13.183], [4.343, 5.45, 5.649], [10.317, 6.833, 9.15], [5.916, 4.988, 10.65], [8.783, 3.562, 10.624], [2.55, 6.198, 12.592], [2.147, 3.807, 11.616], [2.867, 5.739, 10.024], [7.415, 1.101, 15.267], [1.712, 0.873, 5.27], [9.656, 6.176, 13.633], [6.351, 1.406, 12.498], [3.061, 2.682, 21.74], [4.388, 7.275, 16.345], [3.616, 4.43, 18.269], [8.261, 7.928, 23.694], [3.875, 3.892, 16.311], [9.558, 2.677, 23.323], [1.647, 7.93, 22.222], [4.31, 2.678, 23.324], [5.782, 9.678, 21.932], [-0.064, 9.384, 15.709], [4.628, 9.49, 16.65], [8.31, 6.177, 21.737], [7.906, 9.793, 19.547], [8.261, 0.93, 23.694], [9.558, 6.177, 23.322], [9.559, 9.677, 23.323], [6.895, 0.928, 22.219], [0.338, 1.124, 18.401], [3.844, 2.009, 17.433], [8.887, 2.353, 16.154], [6.431, 7.596, 16.091], [8.31, 9.676, 21.737], [3.012, 7.931, 23.698], [7.292, 5.548, 15.99], [7.243, 1.072, 20.079], [3.012, 4.434, 23.699], [1.646, 4.431, 22.223], [7.248, 6.17, 19.562], [7.221, 3.524, 15.683], [0.202, 4.428, 23.745], [3.012, 0.931, 23.697], [8.262, 4.429, 23.695], [0.533, 6.18, 21.934], [0.466, 5.992, 14.636], [8.312, 2.678, 21.736], [5.455, 7.927, 23.743], [9.911, 9.996, 19.272], [5.783, 2.677, 21.934], [1.001, 5.679, 17.926], [4.309, 9.677, 23.324], [3.362, 6.224, 19.379], [6.965, 8.135, 20.106], [5.454, 0.927, 23.745], [9.438, 4.242, 19.828], [0.533, 2.678, 21.935], [0.533, 9.68, 21.934], [6.896, 4.428, 22.219], [9.861, 2.49, 14.343], [1.645, 0.929, 22.223], [1.835, 9.924, 13.21], [1.568, 7.541, 19.999], [6.895, 7.928, 22.22], [2.682, 2.871, 19.364], [1.907, 4.585, 20.15], [5.265, 5.37, 16.12], [3.061, 9.679, 21.739], [4.309, 6.177, 23.323], [5.782, 6.177, 21.932], [3.062, 6.181, 21.739], [6.869, 4.236, 20.097], [5.872, 9.769, 14.27], [0.204, 7.928, 23.747], [8.583, 8.99, 15.194], [9.376, 7.239, 19.476], [0.088, 5.7, 19.751], [1.693, 1.192, 19.952], [8.959, 2.109, 18.241], [0.204, 0.927, 23.747], [1.996, 3.472, 15.732], [5.454, 4.427, 23.745], [7.85, 5.8, 17.772], [2.838, 0.404, 14.786], [10.124, 0.717, 16.474], [9.775, 7.483, 12.684], [1.843, -0.087, 17.437], [3.934, 7.773, 14.394], [0.872, 4.838, 16.299], [1.191, 2.913, 18.1], [8.137, 2.86, 19.813], [3.376, 0.357, 16.547], [7.363, 3.652, 13.069], [3.233, 7.439, 17.878], [7.316, 9.913, 17.612], [0.02, 0.025, 13.844], [1.421, 8.495, 14.541], [9.624, 4.268, 16.318], [6.45, 2.354, 14.156], [4.885, 8.74, 13.166], [2.25, 6.805, 14.242], [4.776, 2.744, 14.803], [6.922, 9.431, 15.824], [8.338, 6.269, 14.505], [0.294, 8.379, 18.944], [0.172, 8.217, 17.168], [2.808, 5.833, 15.756], [5.278, 6.352, 19.21]]}, "run_times": ["melt and quench of 2 cells with the learned potential PET-MAD, 64 runs (168 atoms): 3,096 to 5,842 s each on 4 vCPUs (AMD EPYC, Intel Xeon).", "r²SCAN relaxation, 127 runs (168 atoms): 116 to 860 s each on 16 vCPUs (AMD EPYC, Intel Xeon).", "HSE06 single point, 4 runs (168 atoms): 423 to 811 s each on 16 vCPUs (AMD EPYC, Intel Xeon)."]}